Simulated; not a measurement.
{"formula": "C10H15N5O4", "space_group": "P2_1", "property": "relaxed structure and formation energy", "method": {"name": "r²SCAN+rVV10", "program": "dft", "known_error": "On molecular and organic crystals with hydrogen in our tests, none with a Hubbard U, it put 14 formation energies 0.1 eV per atom below their measured enthalpies, and made volumes 5% too small, on average. Its competing phases and elements may have used any of our builds. Put on one zero, their energies agreed within 0.13 meV per atom in nine of ten, but about one magnetic run in fifty ended in another state."}, "notes": ["The hull is built from a list of measured and predicted phases of these elements, in the same method. Most of those were relaxed by a learned potential and then loosely by DFT, which in a few left the potential's cell as it was.", "The formation energy leaves out zero-point energy, which matters with so much hydrogen, and in our tests those of compounds rich in N–H bonds lay 0.06 to 0.19 eV per atom below their measured enthalpies.", "The cohesive energy is relative to free atoms, and not to free molecules.", "An organic compound can lie far above the hull and still keep, since its bonds change only over high barriers.", "The groups are judged by their atoms' distances, and leave out bonds to metals.", "A label such as C1 counts that element's sites, in the structure's order.", "The formation energy is relative to graphite, H₂ molecules, O₂ molecules and N₂ molecules.", "Our list of phases has no other structure of this formula, so none was compared.", "In a crystal of molecules, the gap in r²SCAN+rVV10 was typically 35 to 45% narrower than by G₀W₀ in our tests."], "structure": {"cell": {"a": 4.603, "b": 7.717, "c": 15.845, "beta": 97.08}, "sites": [["C", "2a", 0.0157, 0, 0.1476], ["C", "2a", 0.0587, 0.1616, 0.3548], ["C", "2a", 0.0557, 0.3887, 0.6695], ["C", "2a", 0.0773, 0.4063, 0.1556], ["C", "2a", 0.137, 0.1144, 0.0825], ["C", "2a", 0.1906, 0.4538, 0.6022], ["C", "2a", 0.2449, 0.0182, 0.2257], ["C", "2a", 0.2575, 0.1301, 0.6608], ["C", "2a", 0.2809, 0.2597, 0.1385], ["C", "2a", 0.374, 0.3383, 0.5641], ["H", "2a", 0.0183, 0.3665, 0.8737], ["H", "2a", 0.0282, 0.9568, 0.9054], ["H", "2a", 0.0336, 0.6635, 0.9661], ["H", "2a", 0.0947, 0.8586, 0.8081], ["H", "2a", 0.1635, 0.2848, 0.347], ["H", "2a", 0.1186, 0.6116, 0.2334], ["H", "2a", 0.1935, 0.5506, 0.8378], ["H", "2a", 0.2906, -0.0026, 0.6828], ["H", "2a", 0.3461, 0.7861, 0.5222], ["H", "2a", 0.4013, 0.9105, 0.2327], ["H", "2a", 0.4074, 0.084, -0.0049], ["H", "2a", 0.4327, 0.6442, 0.1317], ["H", "2a", 0.4686, 0.3136, 0.1112], ["H", "2a", 0.4582, 0.81, 0.0735], ["H", "2a", 0.5104, 0.4967, 0.4709], ["O", "2a", 0.2463, 0.5364, 0.2021], ["O", "2a", 0.349, 0.0179, 0.0445], ["O", "2a", 0.3978, 0.1743, 0.2169], ["O", "2a", 0.4641, 0.1934, 0.9137], ["N", "2a", 0.0807, 0.2276, 0.7017], ["N", "2a", 0.1036, 0.0233, 0.3038], ["N", "2a", 0.1154, 0.6249, 0.5877], ["N", "2a", 0.4021, 0.1761, 0.5969], ["N", "2a", 0.4799, 0.8771, 0.5003]], "relaxed_in": "r²SCAN+rVV10", "before_relaxation": {"source": "a measured one from the Crystallography Open Database", "space_group": "P2_1", "cell": {"a": 4.679, "b": 7.846, "c": 16.084, "beta": 96.67}, "sites": [["C", "2a", 0.0044, 0, 0.1508], ["C", "2a", 0.0465, 0.1541, 0.3562], ["C", "2a", 0.064, 0.3851, 0.6684], ["C", "2a", 0.0702, 0.4025, 0.1577], ["C", "2a", 0.125, 0.1137, 0.0867], ["C", "2a", 0.1959, 0.4474, 0.6018], ["C", "2a", 0.2305, 0.0163, 0.2276], ["C", "2a", 0.2608, 0.1301, 0.6603], ["C", "2a", 0.2692, 0.2557, 0.1417], ["C", "2a", 0.3751, 0.3329, 0.5636], ["H", "2a", 0.0135, 0.3806, 0.869], ["H", "2a", 0.0247, 0.9475, 0.8961], ["H", "2a", 0.0301, 0.6589, 0.9555], ["H", "2a", 0.0805, 0.8629, 0.8085], ["H", "2a", 0.1295, 0.2635, 0.3508], ["H", "2a", 0.132, 0.5959, 0.2275], ["H", "2a", 0.1861, 0.5409, 0.8367], ["H", "2a", 0.2865, 0.0161, 0.6796], ["H", "2a", 0.369, 0.7939, 0.5194], ["H", "2a", 0.3689, 0.919, 0.229], ["H", "2a", 0.387, 0.0809, 0.0039], ["H", "2a", 0.431, 0.6469, 0.1189], ["H", "2a", 0.4353, 0.3015, 0.1147], ["H", "2a", 0.457, 0.7789, 0.0738], ["H", "2a", 0.5, 0.4749, 0.4736], ["O", "2a", 0.2396, 0.5321, 0.2014], ["O", "2a", 0.3336, 0.018, 0.0483], ["O", "2a", 0.3786, 0.1723, 0.2199], ["O", "2a", 0.4823, 0.1899, 0.9194], ["N", "2a", 0.0878, 0.2261, 0.7011], ["N", "2a", 0.0921, 0.0188, 0.3051], ["N", "2a", 0.1238, 0.6171, 0.5866], ["N", "2a", 0.4031, 0.1727, 0.5958], ["N", "2a", 0.4818, 0.8709, 0.5005]]}}, "values": {"formation_energy_eV_per_atom": -0.325, "energy_above_hull_meV_per_atom": 190, "cohesive_energy_eV_per_atom": 4.66, "band_gap_eV": 3.48, "gap_is_direct": false, "least_direct_gap_eV": 3.71, "density_g_per_cm3": 1.6, "volume_Å3_per_atom": 8.21, "magnetic_order": "none", "covalent_groups_of_non_metals_per_formula_unit": {"C10H13N5O3": 1, "H2O": 1}, "dimensions_of_bonding": 0, "is_polar": true, "nearest_neighbours_Å": {"H–O": 0.98, "H–N": 1.02, "C–H": 1.08, "C–N": 1.32, "C–O": 1.41}, "neighbours": {"C1": "2 H at 1.09 Å (108° apart) and 2 C at 1.51 and 1.53 Å (C–C–C 103°)", "C2 and C8": "1 H at 1.08 to 1.09 Å and 2 N at 1.32 to 1.37 Å (N–C–N 113 to 128°)", "C3 and C10": "2 N at 1.32 to 1.37 Å and 1 C at 1.39 to 1.41 Å", "C4": "2 H at 1.10 Å (108° apart), 1 O at 1.42 Å and 1 C at 1.51 Å (O–C–C 108°)", "C5 and C9": "1 H at 1.09 to 1.10 Å, 1 O at 1.42 to 1.45 Å and 2 C at 1.51 to 1.53 Å", "C6": "1 N at 1.38 Å and 2 C at 1.39 and 1.41 Å", "C7": "1 H at 1.10 Å, 1 O at 1.41 Å, 1 N at 1.47 Å and 1 C at 1.53 Å", "H1, H2, H3, H4, H5, H7, H8, H10 and H13": "1 C at 1.08 to 1.10 Å", "H6": "1 O at 1.00 Å, facing 1 N at 1.71 Å (O–H···N 173°)", "H9": "1 N at 1.02 Å, facing 1 N at 2.01 Å (N–H···N 169°)", "H11, H12 and H14": "1 O at 0.98 to 1.00 Å, facing 1 O at 1.59 to 1.73 Å (O–H···O 173 to 174°)", "H15": "1 N at 1.03 Å, facing 1 N at 1.83 Å (N–H···N 160°)", "O1 and O2": "1 H at 1.00 Å and 1 C at 1.42 Å", "O3": "2 C at 1.41 and 1.45 Å (110° apart)", "O4": "2 H at 0.98 and 0.99 Å (108° apart)", "N1, N3 and N4": "2 C at 1.32 to 1.38 Å (105 to 120° apart)", "N2": "3 C (2 at 1.37 and 1 at 1.47 Å)", "N5": "2 H at 1.02 and 1.03 Å (117° apart) and 1 C at 1.32 Å"}, "lowest_mixture_of_other_formulas": [{"formula": "NH4CH2O2N", "space_group": "Ibam", "share_of_atoms": 0.647, "formation_energy_eV_per_atom": -0.731, "structure_is_from": "the Materials Project"}, {"formula": "C", "share_of_atoms": 0.235}, {"formula": "NH3", "space_group": "P2_13", "share_of_atoms": 0.118, "formation_energy_eV_per_atom": -0.365, "structure_is_from": "the Materials Project"}], "energy_above_that_mixture_meV_per_atom": 190}, "measured": ["Measured at 110 K: a = 4.679 Å, b = 7.846 Å, c = 16.084 Å and β = 96.67° (Journal of Organic Chemistry, 2009; COD 4024781). The relaxed volume is 4.8% smaller. In the measured cell, the relaxed fractional coordinates put every atom but H within 0.12 Å of its measured place, and every H within 0.23 Å. A measured place of H is often rough, above all where it was found with X-rays, which hardly see H and put it too near the atom that it is bonded to."], "notes_on_the_results": {"notes": ["DFT reaches this structure both by itself and after a learned potential has taken the relaxation's first steps. No distortion of lower symmetry was looked for, except any that an order of spins or orbitals brings, so the crystal may be unstable against one.", "The strongest bonds, judged by their lengths, form separate C₁₀H₁₃O₃N₅ and H₂O groups, and the shortest contact between those is H–O at 1.59 Å. Between atoms other than H it is O–O at 2.59 Å.", "No moments survive from a start with parallel spins.", "The band gap is indirect, from the zone-boundary point k = (0.5, 0, −0.5) to Γ. The least direct gap lies at Γ. Here k is in the reciprocal axes of the conventional cell."]}, "run_times": {"relaxation_and_ground_state": ["The learned potential PET-MAD, first guess at the structure, which DFT may not use (68 atoms): 44 s on 4 vCPUs (Intel Xeon).", "r²SCAN+rVV10 single point, 2 runs (68 atoms, 16 k-points, spin-polarised): 15 to 22 s each on 16 vCPUs.", "r²SCAN+rVV10 relaxation, 5 runs (68 atoms): from 15 s (16 k-points, 2 steps) to 37 s (16 k-points, 13 steps) on 16 vCPUs, summing to 2.4 min.", "r²SCAN+rVV10 single point with band energies, 3 runs (68 atoms, 16 k-points): from 14 s (bands at 10 k-points) to 28 s (bands at 52 k-points) on 16 vCPUs (AMD EPYC), summing to 61 s.", "Together these used 67 vCPU-minutes."]}}